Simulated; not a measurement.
{"formula": "NdRu4Sb12", "space_group": "Im-3", "property": "Mössbauer parameters", "of": {"nucleus": "121Sb"}, "method": {"name": "r²SCAN", "program": "our DFT code", "known_error": "In our tests its isomer shifts missed 16 measured ones by 0.5 mm/s on average, and its quadrupole couplings missed 83 measured ones of various elements, three of them Sb's, by 10% in the median."}, "notes": ["The parameters are for atoms at rest. Velocities are for the γ ray of 37.13 keV. The coupling is eQVzz, for the ground level's tabulated quadrupole moment Q of −543 mb (Stone, IAEA, INDC(NDS)-0833, 2021).", "The isomer shift is against InSb, from the density at the nucleus by a straight line that is fitted to the measured shifts of 16 sites. In our tests that line put InSb itself at +0.47 mm/s, and not at zero. How well it ranks similar crystals hasn't been tested. Any hyperfine field from the 4f moments of Nd is left out.", "Spin–orbit coupling is left out, which can move the gradients at and beside Sb. In our tests it moved some heavy elements' by next to nothing, and Bi's in Bi₂Se₃ by over half.", "The remaining notes are on the crystal's structure and ground state.", "Nd is calculated as trivalent, with its 4f electrons held in the core, so their moment and levels are left out. Its PAW file is pslibrary's, regenerated with an added f projector that was set by agreement with VASP.", "The ground state's values with spin–orbit coupling are our DFT code's without it, plus the changes that VASP finds in r²SCAN, since our DFT code can't add it with our PAW files that hold 4f electrons in the core."], "structure": {"cell": {"a": 9.33}, "sites": [["Nd", "2a", 0, 0, 0], ["Ru", "8c", 0.25, 0.25, 0.25], ["Sb", "24g", 0, 0.1577, 0.3407]], "relaxed_in": "r²SCAN", "starting_structure": "a calculated one from the Materials Project"}, "values": {"sites": {"Sb": {"isomer_shift_mm_per_s": -0.29, "quadrupole_coupling_mm_per_s": 8.38, "Vzz_1e21_V_per_m2": -19.1, "asymmetry": 0.42, "Vzz_axis": "along ⟨100⟩"}}}, "ground_state": {"method": "r²SCAN", "program": "our DFT code", "energy_above_hull_meV_per_atom": 0, "magnetic_order_without_4f_moments": "none"}, "notes_on_the_results": {"notes": ["By Löwdin's projections, Sb's valence shell holds 1.65 s and 3.26 p electrons, of which the p orbital along the axis of Vzz holds 1.18 electrons, and the two across it 1.04 each on average. These counts move charge from anions to cations, so they compare only between sites with like neighbours, and to about 0.03 electron. In our tests an imbalance of under 0.2 electron followed the gradient poorly. In a few test crystals an s electron was worth about −19 mm/s of shift, and a p electron +1."]}, "run_times": {"this_property": ["Our DFT code, r²SCAN single point with electric field gradients (17 atoms, 8×8×8 k-mesh): 14 s on 16 vCPUs (AMD EPYC).", "Our DFT code, r²SCAN single point with electric field gradients (17 atoms, 6×6×6 k-mesh): 20 s on 4 vCPUs (AMD EPYC).", "Our DFT code, r²SCAN single point (17 atoms, 6×6×6 k-mesh): 31 s on 4 vCPUs (AMD EPYC).", "Together these used 7.1 vCPU-minutes."]}}